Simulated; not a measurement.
{"formula": "Rb2PuHCl6", "space_group": "P-1", "property": "band gap", "method": {"name": "HSE06, without phonons or spin–orbit coupling", "program": "dft", "known_error": "We have no test on such magnets, and in our tests on four magnetic dioxides of actinides HSE06 missed the measured gap by 0.3 eV on average."}, "notes": ["The least direct gap is taken within one spin.", "Spin–orbit coupling, which is left out, splits a partly filled f shell, and may change this gap markedly.", "Coordinates of k are in the reciprocal axes of the conventional cell.", "The remaining notes are on the crystal's structure and ground state.", "A partly filled 5f shell has several states in r²SCAN, and a calculation can end in one that is up to 0.1 eV per atom above the lowest, with another gap and another ranking of the magnetic orders.", "r²SCAN puts the filled 5f levels of plutonium too high and the empty ones too low, so the real gap may be much wider than r²SCAN's, as it was by 1.5 to 2 eV in our tests of three dioxides.", "r²SCAN+rVV10 can choose the wrong magnetic order, or give one to a crystal that really has none."], "caution": "The crystal's structure or ground state is in some doubt; see the notes after the results.", "structure": {"cell": {"a": 6.292, "b": 7.63, "c": 7.541, "alpha": 112.07, "beta": 101.42, "gamma": 110.36}, "sites": [["Rb", "2i", 0.4554, 0.2773, 0.6865], ["Pu", "1a", 0, 0, 0], ["H", "1g", 0, 0.5, 0.5], ["Cl", "2i", 0.1085, 0.37, 0.3705], ["Cl", "2i", 0.0833, 0.8332, 0.249], ["Cl", "2i", 0.4753, 0.2386, 0.1007]], "relaxed_in": "r²SCAN+rVV10", "starting_structure": "a calculated one from the Alexandria database"}, "values": {"band_gap_eV": 3.65, "gap_type": "indirect", "valence_top_at": "Γ", "conduction_bottom_at": "zone-boundary point k = (0, 0, 0.5)", "least_direct_gap_eV": 3.7, "least_direct_gap_at": "zone-boundary point k = (0, 0.5, −0.5)", "band_gap_with_spin_orbit_eV": null}, "ground_state": {"method": "r²SCAN+rVV10", "program": "dft", "energy_above_hull_meV_per_atom": 92, "band_gap_eV": 1.09, "band_gap_with_spin_orbit_eV": 0.89, "magnetic_order": "ferromagnetic", "kind_of_order_is_decided_in_this_method": false}, "notes_on_the_results": {"notes": ["Both edges belong to the majority spin.", "HSE06 with spin–orbit coupling isn't set up here for magnets. The change that the coupling makes in r²SCAN+rVV10 would leave a gap of 3.45 eV, but what it does to this partly filled shell there needn't hold in HSE06.", "The remaining notes are on the crystal's structure and ground state.", "The ground state's moments on plutonium are the spins alone, without the orbital moments that spin–orbit coupling brings. The real moments on plutonium, and their order, may be quite different, or they may vanish.", "The magnetic order is undecided, since the lowest states are too close to rank with confidence."]}, "run_times": {"this_property": ["HSE06 single point with band energies, 2 runs (10 atoms, 36 k-points, bands at 7 k-points, spin-polarised): 3.5 to 12 min each on 16 vCPUs.", "PBEsol+U single point, 2 runs (10 atoms, 12 k-points, spin-polarised): 11 to 45 s each on 4 vCPUs (Intel Xeon).", "PBEsol+U search for the lowest filling of the orbitals (10 atoms, 12 k-points, spin-polarised, light settings): 41 s on 4 vCPUs (Intel Xeon).", "Together these used 4.2 vCPU-hours."]}}